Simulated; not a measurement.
{"formula": "ZnScInS4", "space_group": "Imma", "property": "elastic stiffness", "method": {"name": "r²SCAN, from the stresses under strains of about 1% with the atoms relaxed, at 0 K", "program": "dft", "known_error": "In our tests of r²SCAN on semiconductors and insulators without moments, the bulk modulus was typically 6% from the measured one (167 crystals), and the shear modulus 4%, mostly too high (57)."}, "notes": ["The constants are the independent ones, in Voigt's notation, with x along a and y in the plane of a and b.", "The first three moduli are a polycrystal's, as Hill's means of Reuss's and Voigt's bounds, and they give the sound speeds and the Debye temperature. The hydrostatic bulk modulus is a single crystal's, in the limit of zero pressure. The minimum conductivity is Cahill's estimate of what vibrations alone would carry in the same solid fully disordered, at high temperature, and isn't the crystal's.", "An elastically stable crystal can still have unstable vibrations.", "The remaining notes are on the crystal's structure and ground state.", "The gap in r²SCAN is typically 20 to 30% too narrow, by our tests."], "values": {"bulk_modulus_GPa": 79.9, "shear_modulus_GPa": 33.9, "young_modulus_GPa": 89.0, "poisson_ratio": 0.31, "elastically_stable": true, "elastic_constants_GPa": {"C11": 132, "C12": 42.5, "C13": 60.3, "C22": 139, "C23": 66.8, "C33": 110, "C44": 44.1, "C55": 40.5, "C66": 22.5}, "density_g_per_cm3": 3.97, "hydrostatic_bulk_modulus_GPa": 79.8, "bulk_modulus_bounds_GPa": [79.8, 80.0], "shear_modulus_bounds_GPa": [32.2, 35.5], "universal_anisotropy_index": 0.51, "bulk_over_shear_modulus": 2.36, "young_moduli_along_x_y_z_GPa": [98.2, 98.2, 64.5], "linear_compressibilities_along_x_y_z_per_TPa": [4.36, 3.73, 4.44], "longitudinal_sound_speed_km_per_s": 5.61, "transverse_sound_speed_km_per_s": 2.92, "mean_sound_speed_km_per_s": 3.27, "debye_temperature_K": 352, "minimum_lattice_thermal_conductivity_W_per_m_K": 0.83}, "structure": {"cell": {"a": 7.419, "b": 7.496, "c": 10.636}, "sites": [["Zn", "4e", 0, 0.25, 0.6273], ["Sc", "4c", 0.25, 0.25, 0.25], ["In", "4a", 0, 0, 0], ["S", "8h", 0, 0.0109, 0.2492], ["S", "8i", 0.2438, 0.25, 0.0062]], "relaxed_in": "r²SCAN", "starting_structure": "a calculated one from the Alexandria database"}, "ground_state": {"method": "r²SCAN", "program": "dft", "energy_above_hull_meV_per_atom": 20, "magnetic_order": "none"}, "run_times": {"this_property": ["r²SCAN relaxation in a fixed cell for the elastic constants, 7 runs (14 atoms, 72 k-points): from 7 s (2 steps) to 13 s (4 steps) on 16 vCPUs (AMD EPYC), summing to 74 s."]}}